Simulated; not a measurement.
{"formula": "InAlO3", "space_group": "P6_3/mmc", "property": "point defect", "of": {"defect": "interstitial In"}, "method": {"name": "HSE06 supercell at one k-point, with the atoms held where r²SCAN left them after a search in PBEsol, and corrected for its size", "program": "VASP 6.6.1, with our DFT code for the band gap and the permittivities, and pydefect 0.10.1 for the correction", "known_error": "This sort of defect wasn't checked systematically, but donors' levels deeper than 0.1 eV were 0.3 eV from measured ones on average, and anion vacancies' 0.5 eV."}, "notes": ["Charges from +3 to +1 were calculated, in a supercell of 90 atoms whose images lie 9.8 Å apart. There, at one mean-value k-point, away from Γ, VASP relaxed nine defect structures with PBEsol, and then, with r²SCAN, the best at each charge that the defect held. A relaxation stops, often at its first step in the second functional, once it is predicted to gain under 4 meV more in the first or 8 meV in the second, and that gain is counted. One that runs out of steps may have up to 50 meV left. The size correction (after Kumagai and Oba) uses a static permittivity of 8.9 to 11.7 by axis.", "Only its likeliest places were calculated, so a lower one may have been missed. Only the nearest neighbours are listed, so longer bonds may be left out.", "The remaining notes are on the crystal's structure and ground state.", "The gap in r²SCAN is typically 20 to 30% too narrow, by our tests."], "caution": "Some of these results are doubtful; see the notes after them.", "structure": {"cell": {"a": 3.251, "c": 11.871}, "sites": [["In", "2a", 0, 0, 0], ["Al", "2c", "1/3", "2/3", 0.25], ["O", "2b", 0, 0, 0.25], ["O", "4f", "1/3", "2/3", 0.0917]], "relaxed_in": "r²SCAN", "starting_structure": "a calculated one from the Materials Project"}, "values": {"host_band_gap_eV": 4.05, "stable_charges": null, "transition_levels": [{"charges": "+3/+1", "above_valence_band_eV": 2.4, "below_conduction_band_eV": 1.65}, {"charges": "+1/0", "above_valence_band_eV": null, "below_conduction_band_eV": null}]}, "ground_state": {"method": "r²SCAN", "program": "our DFT code", "energy_above_hull_meV_per_atom": 32, "magnetic_order": "none"}, "notes_on_the_results": {"notes": ["VASP then ran HSE06 on three of the defect's structures and on the perfect cell, with the atoms held. Those are the states that were stable in r²SCAN or might become so, and the hybrid hasn't tested any other charge. The valence-band top is the perfect cell's highest level, moved by r²SCAN's step from its k-point to the true top, and the gap of 4.1 eV is HSE06's by our DFT code.", "The study in r²SCAN has these doubts. No charge more negative than +1 was calculated. The defect may rearrange again to take more carriers, so which of those are stable isn't known. The hybrid ran only on its structures, so a level beside a charge of 0 isn't settled here either.", "As the Fermi level rises through the gap, the defect's charge seems to go from +3 to +1, then 0. (+3/+1) lies 2.40 eV above the valence-band top and 1.65 eV below the conduction-band bottom. It takes more than one electron at once (negative U), and there the charge +2 lies 0.24 eV higher. (+1/0) is shallow: no supercell had that charge, and a hydrogen-like model with a calculated band mass of 0.3 free-electron masses binds it by roughly 0.042 eV. No negative state was found to be stable in the gap.", "Counting from the valence-band top, the study from r²SCAN's energies, in the same gap, has (+3/+1) at 2.46 eV; (+1/0) shallow, about 0.042 eV from the conduction-band bottom by a hydrogen-like model. Not all of that study's levels are settled.", "At a charge of +3, it has 6 O at 2.01 to 2.29 Å. At a charge of +1, it has 4 O at 1.99 to 2.14 Å and 1 In at 2.34 Å, and one In atom has moved 1.2 Å away from it.", "No run was made at a charge of 0, so a deeper state there isn't ruled out. No run was made at a negative charge, since the search stops where PBEsol shows no level of the defect's own for more electrons, so such a state isn't ruled out. No search was made for a distortion that traps its electron on the host's atoms, and one so light is taken to stay free.", "HSE06 often makes so wide a gap too narrow, by a few tenths of an eV or, in the widest, by over 2 eV, so levels may lie further from one edge or both than is given, and one just inside the true gap may be missed.", "The remaining notes are on the crystal's structure and ground state.", "An estimate puts this formula's other structure higher. It rests on a stored DFT result in our DFT code's r²SCAN+rVV10, shifted by a fit to the scale of our DFT code's r²SCAN. Only the shift depends on a structure that a learned potential relaxed."]}, "run_times": {"this_property": ["Our DFT code, r²SCAN single point (10 atoms, 98 k-points): 3 s on 4 vCPUs (AMD EPYC 9R45).", "Our DFT code, HSE06 single point with band energies (10 atoms, 72 k-points, bands at 1 k-point): 7 s on 16 vCPUs (AMD EPYC).", "Our DFT code, r²SCAN single point with band energies (10 atoms, 243 k-points, bands at 4 k-points): 6 s on 4 vCPUs (AMD EPYC 7R13).", "Our DFT code, r²SCAN DFPT Γ-point phonons, permittivity and Born charges with their ground state (10 atoms, 98 k-points, further k-points of its own for the field's response): 20 s on 4 vCPUs (AMD EPYC 9R45).", "pydefect, finite-size charge corrections, 15 runs: 2 s each on 4 vCPUs, summing to 30 s.", "Its runs, timed or not, include those on the perfect crystal, and the semilocal search for the defect's structures."]}}